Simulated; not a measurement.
{"fragment": "Cl", "formula": "Cl", "face": "MnP-type RhSi(011)", "about": "Part of a network of reactions for the thermal atomic layer deposition of RhSi on itself. The slab was cut from the crystal at rev-vdW-DF2's lattice (a = 5.570, b = 3.107, c = 6.393 Å), and is 7.0 Å thick, with its lowest 50% of atoms held and Si outermost. In rev-vdW-DF2 it had the lowest surface energy of 38 endings of 9 low-index faces that aren't polar, each in its smallest cell, at chemical potentials midway between those of the film's equilibria with its two neighbouring solids. In rev-vdW-DF2's tests of this slab with Cl, CO and an adatom, a finer k-mesh than the energies' moved an energy of adsorption by up to 0.02 eV (1.2%), and more held layers by 0.05 eV (3.8%), where the percentages are of those energies' mean size. The film is taken to be this form of the crystal, though it may grow in another, or be amorphous.", "method": "Plane-wave PAW DFT. rev-vdW-DF2 made the structures and vibrations, from starts that learned potentials proposed, and r²SCAN+rVV10, optB88-vdW and RPBE are single points on those structures. optB88-vdW is close kin to rev-vdW-DF2, so their agreement shows little, and RPBE has no dispersion, so it binds large fragments too weakly. A star marks what is adsorbed. Each fragment is alone in its cell on a clean face, where a film that grows is crowded and rough. Energies are electronic, with no zero-point energy unless they say so. The slab is Rh48Si48, with its lowest 48 atoms held, in a cell of 1.58 nm² by 22.5 Å, with a dipole correction. Its k-mesh is 2×2 shifted for structures and 2×2 shifted for energies, which are extrapolated from a Gaussian smearing of 0.2 eV. Each energy had a search for lower electronic states. rev-vdW-DF2's also tested for a magnet, and the other methods have spin only where it found one. Free molecules and solids were relaxed in rev-vdW-DF2 too, in cells and meshes of their own, and each method has one cutoff for them and the slab. Atoms count as bonded within 1.22 times the sum of their covalent radii plus 0.1 Å, and hollows of different stacking aren't told apart. Wavenumbers are with the slab held still, so by the reduced mass the stretch of a bond to one of its atoms is too low, by up to about half where that atom is much the lighter.", "search": "The learned potential PET-MAD relaxed 32 starts, which were made by docking it at random sites. Another learned potential relaxed 48 more starts. DFT relaxed 2 of the proposed structures.", "known_errors": ["Against 9 binding energies of H, O and small molecules on Ru, Rh and Ir, derived from measurements, the mean absolute error was 0.33 eV (29% of the mean size) in rev-vdW-DF2, 0.49 (43%) in r²SCAN+rVV10, 0.33 (29%) in optB88-vdW and 0.29 (25%) in RPBE. In rev-vdW-DF2, all of them were too strong. RPBE's error is mostly that of NH₃ and two alkanes, which it binds too weakly or not at all. In rev-vdW-DF2, 7 differences between them of over 0.2 eV (0.61 on average) were 25% off, and 100% had the right sign. So rev-vdW-DF2 missed our pass mark (0.2 eV and 25%, with differences under 50% off and 85% right in sign). Trends between faces are barely tested. No measured case had a halogen, a precursor or a large ligand, or was on Mo or a compound.", "A random 75 early fragments were searched again, about three times as hard and from another seed. In rev-vdW-DF2 that found a state over 0.1 eV lower (3% of a mean formation energy) in 6 of them, by at most 0.8 eV. The larger ones among them had had about 50 to 65 starts on PET-MAD, where later ones have 112."], "adsorption_energy_eV": {"reaction": "Cl(g) → Cl*", "unpaired_electrons_in_the_gas": 1, "rev-vdW-DF2": -3.63, "r²SCAN+rVV10": -3.73, "optB88-vdW": -3.63, "RPBE": -3.3, "range": "0.43 eV, 12% of their mean size (0.10 eV without RPBE)", "signs": "agree"}, "formation_energy_eV": {"reaction": "HCl(g) → Cl* + 0.5 H2(g)", "rev-vdW-DF2": -1.35, "r²SCAN+rVV10": -1.46, "optB88-vdW": -1.43, "RPBE": -1.1, "range": "0.36 eV, 27% of their mean size (0.11 eV without RPBE)", "signs": "agree"}, "desorption": {"about": "Whole, by detailed balance with an ideal gas, assuming that every collision sticks with no barrier, on 15 sites a nm². It may react sooner. The adsorbate's atoms vibrate harmonically on a rigid slab, with imaginary modes and those under 50 cm⁻¹ raised to that, which understates the entropy of what is loosely bound.", "°C": [200, 300, 400], "rev-vdW-DF2_zero_point_change_on_adsorbing_eV": 0.03, "free_energy_of_adsorption_at_10_Pa_eV": {"rev-vdW-DF2": [-2.65, -2.45, -2.25], "r²SCAN+rVV10": [-2.75, -2.55, -2.35], "optB88-vdW": [-2.66, -2.46, -2.26], "RPBE": [-2.32, -2.12, -1.92]}, "log10_rate_constant_per_s": {"rev-vdW-DF2": [-24.1, -17.5, -12.8], "r²SCAN+rVV10": [-25.2, -18.3, -13.5], "optB88-vdW": [-24.2, -17.5, -12.8], "RPBE": [-20.6, -14.5, -10.3], "range": [4.6, 3.8, 3.2], "range_without_RPBE": [1.1, 0.8, 0.7]}}, "in_rev-vdW-DF2": {"bonded": "Cl to 1 Si", "bonds_to_the_slab_Å": {"Cl1–Si(s)": [2.1]}, "bader_charge_e": -0.73, "work_function_eV": {"clean": 4.84, "with_it": 5.08}, "largest_move_of_a_slab_atom_Å": 0.22, "wavenumbers_cm-1": "65 79 320", "poses_and_their_eV_above_it_on_the_structures_mesh": [["Cl to 1 Si", 0.0], ["Cl to 2 Rh", 0.71]], "structure_Å": "Cl1 0.00 0.00 2.30; Si(s) -0.25 0.16 0.22"}, "run_times": ["a search for a fragment's poses with the learned potential PET-MAD (97 atoms): 72 s on 16 vCPUs (AMD EPYC).", "relaxations with a learned potential, and not DFT (97 atoms): 5 s on one shared H100.", "rev-vdW-DF2 relaxation of a slab, 3 runs (96 to 97 atoms): 34 to 305 s each on 16 vCPUs (AMD EPYC, Intel Xeon).", "rev-vdW-DF2 single point on a slab, with a search for lower electronic states, 3 runs (96 to 97 atoms): 20 to 327 s each on 16 vCPUs (AMD EPYC).", "r²SCAN+rVV10 single point on a slab, with a search for lower electronic states, 2 runs (96 to 97 atoms): 98 to 126 s each on 16 vCPUs (AMD EPYC).", "optB88-vdW single point on a slab, with a search for lower electronic states, 2 runs (96 to 97 atoms): 33 to 34 s each on 16 vCPUs (AMD EPYC).", "RPBE single point on a slab, with a search for lower electronic states, 2 runs (96 to 97 atoms): 19 to 112 s each on 16 vCPUs (AMD EPYC, Intel Xeon).", "rev-vdW-DF2 force constants of an adsorbate by finite differences in the DFT code (97 atoms): 99 s on 16 vCPUs (AMD EPYC)."]}